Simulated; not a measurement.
{"formula": "MgTiZnGa", "space_group": "Pmmm", "property": "relaxed structure and formation energy", "method": {"name": "r²SCAN", "program": "dft", "known_error": "On alloys and other crystals with few anions or none in our tests, it missed measured formation enthalpies by 0.05 eV per atom and volumes by 1.5% on average. Its competing phases and elements may have used any of our builds. Put on one zero, their energies agreed within 0.13 meV per atom in nine of ten, but about one magnetic run in fifty ended in another state."}, "notes": ["A learned potential took the relaxation's first steps, and DFT finished it. No distortion of lower symmetry was looked for, except any that an order of spins or orbitals brings, so the crystal may be unstable against one.", "The hull is built from a list of measured and predicted phases of these elements, in the same method. Most of those were relaxed by a learned potential and then loosely by DFT, which in a few left the potential's cell as it was.", "In our tests the cohesive energies of 22 transition metals missed by 0.4 eV per atom on average, and a compound carries its elements' errors in proportion.", "The states at the Fermi level are averaged over about 0.1 eV.", "Our list of phases has no other structure of this formula, so none was compared.", "r²SCAN can give a metal moments that are too large, or that the real one lacks, and can choose the wrong order."], "values": {"formation_energy_eV_per_atom": -0.291, "energy_above_hull_meV_per_atom": 35, "cohesive_energy_eV_per_atom": 2.97, "band_gap_eV": 0.0, "states_at_fermi_level_per_eV_per_atom": 0.29, "unenhanced_sommerfeld_coefficient_mJ_per_K2_per_mol_of_atoms": 0.67, "density_g_per_cm3": 5.36, "volume_Å3_per_atom": 16.07, "magnetic_order": "antiferromagnetic", "kind_of_order_is_decided_in_this_method": true, "net_moment_μB_per_formula_unit": 0.0, "dimensions_of_bonding": 3, "is_polar": false, "nearest_neighbours_Å": {"Mg–Zn": 2.77, "Ti–Ga": 2.77}, "neighbours": {"Mg": "4 Zn at 2.77 Å, 4 Ga at 2.83 Å and 4 Ti at 2.90 Å [cuboctahedron]", "Ti": "4 Ga at 2.77 Å, 4 Zn at 2.83 Å and 4 Mg at 2.90 Å [cuboctahedron]", "Zn": "4 Mg at 2.77 Å, 4 Ti at 2.83 Å and 4 Ga at 2.90 Å [cuboctahedron]", "Ga": "4 Ti at 2.77 Å, 4 Mg at 2.83 Å and 4 Zn at 2.90 Å [cuboctahedron]"}, "shortest_distances_of_other_pairs_Å": {"Mg–Mg": 3.82, "Ti–Ti": 3.82, "Zn–Zn": 3.82, "Ga–Ga": 3.82}, "lowest_mixture_of_other_formulas": [{"formula": "TiGa", "space_group": "P4/mmm", "share_of_atoms": 0.5, "formation_energy_eV_per_atom": -0.527, "structure_is_from": "the Materials Project"}, {"formula": "MgZn2", "space_group": "P6_3/mmc", "share_of_atoms": 0.375, "formation_energy_eV_per_atom": -0.165, "structure_is_from": "the Materials Project"}, {"formula": "Mg", "share_of_atoms": 0.125}], "energy_above_that_mixture_meV_per_atom": 35}, "structure": {"cell": {"a": 3.816, "b": 4.021, "c": 4.189}, "sites": [["Mg", "1a", 0, 0, 0], ["Ti", "1g", 0, 0.5, 0.5], ["Zn", "1f", 0.5, 0.5, 0], ["Ga", "1d", 0.5, 0, 0.5]], "relaxed_in": "r²SCAN", "before_relaxation": {"source": "a calculated one from the Alexandria database", "space_group": "Pmmm", "cell": {"a": 3.833, "b": 4.053, "c": 4.22}, "sites": [["Mg", "1a", 0, 0, 0], ["Ti", "1g", 0, 0.5, 0.5], ["Zn", "1f", 0.5, 0.5, 0], ["Ga", "1d", 0.5, 0, 0.5]]}}, "notes_on_the_results": {"notes": ["The formation energy is relative to hcp Mg, ω-Ti (lower in r²SCAN than its usual form), hcp Zn and α-Ga.", "Its electrons could fill whole bands, but these overlap the next by at least 1.80 eV."]}, "run_times": {"relaxation_and_ground_state": ["The learned potential PET-MAD, first guess at the structure, which DFT may not use (4 atoms): 17 s on 4 vCPUs (AMD EPYC).", "r²SCAN single point, 17 runs: from 6 s (4 atoms, 504 k-points, light settings) to 18 s (4 atoms, 576 k-points, spin-polarised, light settings) on 4 vCPUs (Intel Xeon), summing to 3.6 min.", "r²SCAN single point (8 atoms, 1,584 k-points, spin-polarised): 10 s on 16 vCPUs (AMD EPYC).", "r²SCAN relaxation, 8 runs (spin-polarised): from 7 s (4 atoms, 588 k-points, 6 steps) to 50 s (4 atoms, 3,168 k-points, 5 steps) on 16 vCPUs, summing to 3.1 min.", "r²SCAN single point with band energies (8 atoms, 1,584 k-points, bands at 296 k-points, spin-polarised): 16 s on 16 vCPUs (AMD EPYC).", "Together these used 73 vCPU-minutes."]}}